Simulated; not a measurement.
{"reaction": "[Co(OH)(H₂O)₅]²⁺ + e⁻ ⇌ [Co(OH)(H₂O)₅]⁺", "what": "Reduction of Co(III) with only water's ligands, at a net charge of +2, to Co(II), with no proton", "about": "An equilibrium in water at 25 °C and infinite dilution, of the sort that decides what wet etches, cleans and polishes dissolve and keep in solution. A complex here has one central atom, and is given in its lowest form found, with whatever number of bound waters that has. Ions and ligands are crossed to fill series, so many of these species would really precipitate, polymerise or react further, or form too slowly to be seen, and none of that is considered.", "series": ["Reduction of M(III) with only water's ligands, at a net charge of +2, to M(II), with no proton", "Reduction of Co(III) with only water's ligands, at a net charge of q, to Co(II), with no proton"], "method": {"solvent": "There are two models of the water, both inside a continuum. The fuller one gives each solute 12 explicit outer waters, beyond any that are bound to its centre. The other has no outer waters. The continuum has no hydrogen bonds, and hydrates small or highly charged ions too weakly, so without outer waters a reaction that neutralises charge is often too favourable by many powers of ten.", "structures": "The learned potential OrbMol-v2, with a cheap continuum and corrections from DFT, searched the number of bound waters, the donors, the protons' places, the shape and the conformation. The lowest forms were then relaxed in B3LYP-D4 by PySCF, in C-PCM water with SMD's radii, with def2-SVP on H to F, def2-TZVP on heavier atoms (less the main groups' f functions), and diffuse functions on N, chalcogens and halogens. They were ranked by their free energy in ωB97M-V, the main method, less 8 kJ/mol for each bound water, which is our estimate of its gain from outer waters. The lowest was given outer waters, as were any close second and any likely form with one or two more bound waters, which may last only among outer ones. The lowest of those was then taken, by that method and the potential's vibrations, or by DFT's own where those were in doubt. It's used in every method. The model with no outer waters uses the form from which that cluster was begun, which needn't be its own lowest. Except under its clusters, a species is described below as it is with no outer waters.", "outer_waters": "The learned potential searched about 250 arrangements of the outer waters on that form, and B3LYP-D4 relaxed the whole of the likeliest cluster in which the solute keeps its protons and ligands. Its vibrations are from one-sided differences of DFT's forces, less the potential's estimate of their anharmonic error. A solute X has the chemical potential of X(H₂O)₁₂, less that of (H₂O)₁₂ at a twelfth of the liquid's concentration. One minimum so stands for the liquid's many arrangements. Bound waters may come off as it relaxes, which leaves more than 12 outer ones, and those further ones are subtracted at water's own chemical potential. The solute's conformation isn't searched again among the waters, so it may keep an inner hydrogen bond that they would really open. A free ligand, or an ion with only water's ligands, usually has the mean of two or three independent searches. Any CCSD(T) value with outer waters is ωB97M-V's, plus what CCSD(T) changes in the reaction without them, in which each proton is for this counted as H₃O⁺ less H₂O. There is none if a species has another form among the waters.", "free_energies": "All methods share the terms for nuclear motion: a rigid rotor with B3LYP-D4's unscaled harmonic vibrations, from differences of its forces, with Grimme's free-rotor entropy for modes under about 100 cm⁻¹. Small imaginary wavenumbers, which waters' nearly free turns often give, count as real. The terms include the spin's multiplicity and the symmetry number, which for a complex and its clusters is that of its donors on the nearest ideal polyhedron, halved if it's chiral and its ligand isn't. A linear complex has the whole molecule's, if that is larger. Other forms, conformers and orbital degeneracy aren't counted. Solutes are at 1 mol/L, and water is the pure liquid.", "energies": "Final energies are single points by PySCF, in the def2-TZVPD basis with density fitting, in SMD's continuum of water at 25 °C, with SMD18's radii for Br and I and at least 2 Å for each metal. Elements past Kr have def2's scalar-relativistic core potentials, and there is no other relativity, no spin–orbit coupling and no counterpoise correction. The second continuum is C-PCM, with 1.2 times the van der Waals radii (1.32 Å for H, and at least 2.4 Å for metals) and no surface tensions. The values in a vacuum are on the same structures. There most ions with two or more negative charges don't bind their last electrons, which only the basis holds in. Open shells are unrestricted. Several fillings of the centre's open shell were tried where its levels lie close. ", "water": "With outer waters, a water molecule's chemical potential is the step from (H₂O)₁₂ to (H₂O)₁₃, by the means of about 16 searches of each. Without them, it's that of one molecule in the continuum, at 55.34 mol/L.", "protons": "With outer waters, the proton's chemical potential is calculated, as the step from (H₂O)₁₂ to H⁺(H₂O)₁₂. Without them it isn't calculated: its hydration free energy is −1112.5 kJ/mol, which Tissandier and colleagues derived from measurements (as given by Kelly, Cramer and Truhlar, J. Phys. Chem. B 111, 408).", "electrons": "The electron is at the standard hydrogen electrode, with H₂ gas at 1 bar calculated in the same method.", "properties": "Charges, spins and Wiberg's bond orders are of ωB97M-V's orbitals in SMD, in intrinsic atomic orbitals that are built on the free atoms' Hartree–Fock orbitals. The frontier levels are that calculation's too, where the lowest empty one is often a diffuse state, and the dipole is about the centre of mass.", "tests": "Of 464 species that were searched again with twice the starts, 13 came out over 14 kJ/mol lower with outer waters, which is 2.5 powers of ten in a constant, and 13 as much higher. The largest fall was 25 kJ/mol. Of 925 searches of outer waters on ions that had several, 1 ended over 25 kJ/mol above their middle one, or the lower of two. Such a stray is left out, but wouldn't be noticed in a complex with a ligand, which nearly always has only one. In 189 reactions with no outer waters, ωB97M-V/def2-QZVPPD was 2.9 kJ/mol from the main method on average (4.2% of their free energies' mean size). In 189 reactions with no outer waters, ωB97M-V by Psi4 was 0.9 kJ/mol from the main method on average (1.3% of their free energies' mean size).", "runs": "The runs below include those on rival forms, whose warnings needn't apply to the forms that are used."}, "results": [{"model": "with 12 outer waters", "equation": "[Co(OH)(H₂O)₅]²⁺ + e⁻ ⇌ [Co(OH)(H₂O)₅]⁺", "known_error": "Against 76 potentials that were measured, or follow from measured constants, ωB97M-V's values with 12 outer waters were 0.20 V off on average (34% of their mean size), with a mean error of +0.12. The other methods' average misses were: PBE0-D3(BJ) 0.19, r²SCAN-D4 0.31, CCSD(T) 0.08 (on 12). Between like-charged cases that differ only in the ion or the ligand, the 104 changes were off by 35% of their measured mean size, and 96% of the 83 of 0.2 V or more had the right sign. Within one oxidation state, the 46 changes were off by 14% of their measured mean size, and 100% of the 35 of 0.2 V or more had the right sign. The check of ωB97M-V, whose marks were 0.3 V, 50% and 85%, was passed. For the 13 with this case's charges, the mean error was +0.08, with a standard deviation of 0.17. For the 7 with this ion, the mean error was +0.07, with a standard deviation of 0.13. For the 47 with only water's ligands, the mean error was +0.14, with a standard deviation of 0.27.", "scatter": "Independent searches of one solute's outer waters scatter by about 6 kJ/mol, which here is a standard deviation of about 0.05 in the value.", "standard potential against the hydrogen electrode, in V": {"ωB97M-V": 1.47, "PBE0-D3(BJ)": 1.72, "r²SCAN-D4": 0.79}, "agreement": "The 3 methods agree in sign, and span 0.93, or 63% of ωB97M-V's value. They share the structures and the model of the water, whose errors aren't in that spread."}, {"model": "with no outer waters", "equation": "[Co(OH)(H₂O)₅]²⁺ + e⁻ ⇌ [Co(OH)(H₂O)₅]⁺", "known_error": "Against 76 potentials that were measured, or follow from measured constants, ωB97M-V's values with no outer waters were 0.47 V off on average (83% of their mean size), with a mean error of +0.43. The other methods' average misses were: PBE0-D3(BJ) 0.36, r²SCAN-D4 0.27, LC-ωPBE-D3(BJ) 0.44, CCSD(T) 0.29 (on 12). Between like-charged cases that differ only in the ion or the ligand, the 104 changes were off by 29% of their measured mean size, and 99% of the 83 of 0.2 V or more had the right sign. Within one oxidation state, the 46 changes were off by 18% of their measured mean size, and 100% of the 35 of 0.2 V or more had the right sign. The check of ωB97M-V, whose marks were 0.3 V, 50% and 85%, was missed. For the 13 with this case's charges, the mean error was +0.54, with a standard deviation of 0.17. For the 7 with this ion, the mean error was +0.54, with a standard deviation of 0.31. For the 47 with only water's ligands, the mean error was +0.43, with a standard deviation of 0.37.", "standard potential against the hydrogen electrode, in V": {"ωB97M-V": 1.98, "PBE0-D3(BJ)": 1.99, "r²SCAN-D4": 1.17, "LC-ωPBE-D3(BJ)": 1.82}, "agreement": "The 4 methods agree in sign, and span 0.82, or 41% of ωB97M-V's value. They share the structures and the model of the water, whose errors aren't in that spread.", "in_another_continuum": {"ωB97M-V in C-PCM": 2.28}}], "free_energy's_parts_kJ_per_mol, with H₂ as the reductant": {"ωB97M-V energy in a vacuum": 362.9, "ωB97M-V SMD solvation": 615.9, "the protons' cited hydration": -1112.5, "B3LYP-D4 nuclear motion, with spin and symmetry": -57.3, "total with no outer waters": -191.1, "ωB97M-V change to the model with outer waters": 49.7, "total with 12 outer waters": -141.4}, "species": [{"species": "[Co(OH)(H₂O)₅]²⁺", "spin": "singlet", "spins_tried": ["singlet", "quintet"], "coordination_number": 6, "shape": "octahedral", "opposite_each_other": ["H₂O and H₂O", "H₂O and H₂O", "H₂O and OH"], "bonds_to_the_centre": [{"donor": "OH", "B3LYP-D4_lengths_Å": [1.832], "ωB97M-V_bond_orders": [0.62]}, {"donor": "H₂O", "B3LYP-D4_lengths_Å": [1.922, 1.924, 1.924, 1.925, 1.983], "ωB97M-V_bond_orders": [0.34, 0.34, 0.34, 0.34, 0.24]}], "ωB97M-V_charges_e": {"Co": 1.5, "OH": -0.52, "H₂O, on average": 0.21}, "most_positive_proton": {"on": "O", "ωB97M-V_charge_e": 0.453, "B3LYP-D4_bond_length_Å": 0.975}, "ωB97M-V_levels_eV": {"highest filled": -10.79, "lowest empty": -0.788}, "ωB97M-V_dipole_D": 3.66, "ωB97M-V_SMD_solvation_energy_kJ_per_mol": -979.6, "B3LYP-D4_zero_point_energy_kJ_per_mol": 376.0, "symmetry_number": 4, "searched": {"relaxations by the learned potential": 660, "constitutions ranked by DFT": 12, "forms that DFT began to relax": 17}, "other_forms": [{"form": "[Co(OH)(H₂O)₅]²⁺", "spin": "quintet", "shape": "octahedral", "donors": {"H₂O": 5, "OH": 1}, "free_energy_above_it_with_no_outer_waters_kJ_per_mol": {"ωB97M-V": 6.7, "PBE0-D3(BJ)": -31.1, "r²SCAN-D4": -0.8, "LC-ωPBE-D3(BJ)": 0.5}}], "B3LYP-D4_harmonic_wavenumbers_cm⁻¹": "39 94 120 142 160 173 191 192 197 219 229 235 248 273 286 404 423 450 487 492 580 597 633 644 664 689 755 778 804 821 844 1003 1561 1571 1580 1584 1590 3684 3690 3694 3703 3718 3757 3762 3768 3774 3777 3788", "B3LYP-D4_atoms_Å": "Co 0.000 0.000 0.000; O -0.028 0.491 1.764; O -1.794 0.590 -0.368; O -0.725 -1.717 0.471; O 1.820 -0.571 0.264; O 0.608 1.762 -0.477; O 0.139 -0.625 -1.877; H -0.902 0.856 1.977; H -2.466 0.184 0.210; H -1.913 1.554 -0.290; H -0.535 -1.917 1.406; H -0.361 -2.454 -0.053; H 1.958 -1.524 0.113; H 2.082 -0.406 1.189; H 0.800 2.249 0.347; H 1.437 1.762 -0.989; H -0.563 -0.265 -2.446; H 0.979 -0.409 -2.320", "forms_compared_with_outer_waters": {"about": "Each is from its own search, and as DFT left it. Their free energies are by ωB97M-V and the learned potential's vibrations, and are unsure by about 10 kJ/mol. ", "forms": [{"form": "[Co(OH)(H₂O)₅]²⁺", "spin": "singlet", "shape": "octahedral", "donors": {"OH": 1, "H₂O": 5}, "free_energy_kJ_per_mol": 0}, {"form": "[Co(OH)(H₂O)₅]²⁺", "spin": "quintet", "shape": "octahedral", "donors": {"H₂O": 5, "OH": 1}, "free_energy_kJ_per_mol": 37}]}, "its_clusters_with_outer_waters": [{"hydrogen_bonds_given_to_the_outer_waters": 11, "hydrogen_bonds_taken_from_them": 2, "ωB97M-V_charge_on_them_e": 0.66, "B3LYP-D4_bonds_to_the_centre_Å": {"OH": [1.878], "H₂O": [1.916, 1.922, 1.93, 1.948, 1.957]}, "ωB97M-V_chemical_potential_less_that_with_no_outer_waters_kJ_per_mol": -68.2}, {"hydrogen_bonds_given_to_the_outer_waters": 10, "hydrogen_bonds_taken_from_them": 3, "ωB97M-V_charge_on_them_e": 0.65, "B3LYP-D4_bonds_to_the_centre_Å": {"OH": [1.878], "H₂O": [1.915, 1.919, 1.931, 1.931, 1.956]}, "ωB97M-V_chemical_potential_less_that_with_no_outer_waters_kJ_per_mol": -70.2}], "the_first_cluster's_B3LYP-D4_atoms_Å": "Co 0.000 0.000 0.000; O -0.551 -0.011 1.796; O -1.641 0.796 -0.588; O -0.765 -1.751 -0.274; O 1.736 -0.755 0.456; O 0.702 1.778 0.202; O 0.631 -0.117 -1.849; H -0.807 0.888 2.078; H -2.441 0.218 -0.440; H -1.841 1.662 -0.118; H -1.337 -2.026 0.484; H -0.037 -2.433 -0.379; H 1.805 -1.673 0.081; H 1.870 -0.821 1.437; H 1.246 1.926 1.025; H 1.221 2.082 -0.583; H -0.037 -0.488 -2.494; H 0.968 0.738 -2.203; O 1.924 -5.618 0.411; H 2.591 -5.577 1.115; H 1.148 -6.020 0.835; O 1.401 -3.161 -0.682; H 1.364 -3.266 -1.668; H 1.583 -4.049 -0.290; O 1.765 2.335 -2.212; H 2.717 2.366 -2.400; H 1.377 3.082 -2.696; O -2.400 -1.845 1.870; H -2.399 -2.444 2.630; H -1.747 -1.104 2.057; O 1.006 -3.316 -3.366; H 1.741 -3.021 -3.924; H 0.299 -2.640 -3.497; O -0.837 2.664 2.918; H 0.145 2.680 2.935; H -1.130 2.884 3.815; O -0.976 -1.361 -3.543; H -1.870 -1.628 -3.194; H -1.136 -0.959 -4.411; O -2.282 3.042 0.644; H -1.756 3.024 1.480; H -1.976 3.826 0.164; O -3.390 -2.083 -2.593; H -3.449 -3.038 -2.440; H -3.569 -1.670 -1.715; O -3.783 -0.775 -0.194; H -3.513 -1.235 0.636; H -4.627 -0.338 -0.005; O 1.652 -0.456 3.115; H 0.705 -0.347 2.794; H 1.645 -1.092 3.845; O 1.876 2.203 2.556; H 2.702 2.696 2.674; H 2.017 1.307 2.939"}, {"species": "[Co(OH)(H₂O)₅]⁺", "spin": "quartet", "spins_tried": ["quartet"], "ωB97M-V_⟨S²⟩": 3.755, "coordination_number": 6, "shape": "octahedral", "opposite_each_other": ["H₂O and H₂O", "H₂O and H₂O", "H₂O and OH"], "bonds_to_the_centre": [{"donor": "OH", "B3LYP-D4_lengths_Å": [1.942], "ωB97M-V_bond_orders": [0.35]}, {"donor": "H₂O", "B3LYP-D4_lengths_Å": [2.152, 2.177, 2.18, 2.196, 2.199], "ωB97M-V_bond_orders": [0.14, 0.14, 0.14, 0.13, 0.13]}], "ωB97M-V_charges_e": {"Co": 1.4, "H₂O, on average": 0.08, "OH": -0.78}, "ωB97M-V_spin_on_the_centre": 2.77, "most_positive_proton": {"on": "O", "ωB97M-V_charge_e": 0.432, "B3LYP-D4_bond_length_Å": 0.971}, "ωB97M-V_levels_eV": {"highest filled": -9.54, "lowest empty": 0.444}, "ωB97M-V_dipole_D": 7.21, "ωB97M-V_SMD_solvation_energy_kJ_per_mol": -363.7, "B3LYP-D4_zero_point_energy_kJ_per_mol": 350.6, "symmetry_number": 4, "searched": {"relaxations by the learned potential": 396, "constitutions ranked by DFT": 12, "forms that DFT began to relax": 12}, "other_forms": [{"form": "[Co(OH)(H₂O)₄]⁺", "spin": "quartet", "shape": "trigonal bipyramidal", "donors": {"OH": 1, "H₂O": 4}, "free_energy_above_it_with_no_outer_waters_kJ_per_mol": {"ωB97M-V": 5.8, "PBE0-D3(BJ)": 0.6, "r²SCAN-D4": 4.6, "LC-ωPBE-D3(BJ)": -1.8}}, {"form": "[Co(OH)(H₂O)₃]⁺", "spin": "quartet", "shape": "tetrahedral", "donors": {"OH": 1, "H₂O": 3}, "free_energy_above_it_with_no_outer_waters_kJ_per_mol": {"ωB97M-V": 16.6, "PBE0-D3(BJ)": 6.9, "r²SCAN-D4": 18.8, "LC-ωPBE-D3(BJ)": 3.5}}], "B3LYP-D4_harmonic_wavenumbers_cm⁻¹": "67 68 85 97 110 113 120 130 131 140 143 146 152 167 220 221 262 275 290 302 363 395 398 405 418 465 495 517 525 530 551 677 1578 1579 1580 1583 1585 3752 3755 3755 3756 3758 3805 3827 3829 3830 3831 3835", "B3LYP-D4_atoms_Å": "Co 0.000 0.000 0.000; O 1.904 1.091 0.061; O -0.603 1.443 1.479; O -1.945 -0.928 0.332; O 0.814 -1.166 1.648; O -1.057 1.330 -1.396; O 0.515 -1.204 -1.434; H 2.578 0.657 -0.489; H 1.848 1.997 -0.285; H 0.104 1.989 1.856; H -1.303 2.064 1.221; H -1.975 -1.855 0.046; H -2.655 -0.490 -0.165; H 1.694 -0.865 1.927; H 0.925 -2.107 1.437; H -0.744 2.249 -1.390; H -0.940 1.033 -2.313; H 1.418 -1.537 -1.329", "its_clusters_with_outer_waters": [{"hydrogen_bonds_given_to_the_outer_waters": 10, "hydrogen_bonds_taken_from_them": 5, "ωB97M-V_charge_on_them_e": 0.2, "B3LYP-D4_bonds_to_the_centre_Å": {"OH": [2.018], "H₂O": [2.134, 2.143, 2.188, 2.19, 2.217]}, "ωB97M-V_chemical_potential_less_that_with_no_outer_waters_kJ_per_mol": -22.8}, {"hydrogen_bonds_given_to_the_outer_waters": 10, "hydrogen_bonds_taken_from_them": 6, "ωB97M-V_charge_on_them_e": 0.2, "B3LYP-D4_bonds_to_the_centre_Å": {"OH": [2.02], "H₂O": [2.163, 2.176, 2.178, 2.19, 2.193]}, "ωB97M-V_chemical_potential_less_that_with_no_outer_waters_kJ_per_mol": -29.8}, {"hydrogen_bonds_given_to_the_outer_waters": 10, "hydrogen_bonds_taken_from_them": 6, "ωB97M-V_charge_on_them_e": 0.21, "B3LYP-D4_bonds_to_the_centre_Å": {"OH": [2.031], "H₂O": [2.13, 2.16, 2.187, 2.193, 2.213]}, "ωB97M-V_chemical_potential_less_that_with_no_outer_waters_kJ_per_mol": -27.0}], "the_first_cluster's_B3LYP-D4_atoms_Å": "Co 0.000 0.000 0.000; O 2.022 0.805 -0.229; O -0.334 1.383 1.591; O -2.061 -0.644 0.369; O 0.747 -1.330 1.609; O -0.742 1.451 -1.392; O 0.253 -1.453 -1.377; H 2.549 0.287 -0.893; H 1.969 1.709 -0.618; H 0.313 2.082 1.847; H -1.227 1.788 1.535; H -2.315 -1.271 -0.347; H -2.089 -1.154 1.216; H 1.496 -0.867 2.046; H 1.127 -2.131 1.173; H -0.096 2.184 -1.474; H -0.842 1.115 -2.318; H 0.711 -1.143 -2.171; O -2.131 -2.308 -1.831; H -2.184 -3.256 -1.638; H -1.151 -2.047 -1.709; O 1.537 2.995 -1.782; H 1.751 2.484 -2.608; H 1.873 3.894 -1.907; O 1.655 2.987 2.571; H 2.218 2.182 2.618; H 2.115 3.578 1.955; O 1.927 1.231 -3.815; H 1.004 0.910 -3.915; H 2.403 0.535 -3.314; O -1.683 -1.836 2.784; H -0.733 -1.756 2.535; H -1.845 -2.788 2.872; O 1.555 -3.281 -0.128; H 1.059 -4.113 -0.129; H 1.019 -2.625 -0.703; O 2.789 0.447 2.334; H 2.703 0.601 1.359; H 3.711 0.193 2.486; O 3.467 -0.445 -2.149; H 4.368 -0.089 -2.188; H 3.576 -1.429 -2.051; O -0.820 0.672 -4.006; H -1.210 1.358 -4.568; H -1.320 -0.161 -4.219; O -2.265 -1.575 -4.443; H -1.808 -2.243 -4.977; H -2.271 -1.940 -3.520; O -3.038 1.843 1.163; H -3.215 2.435 0.416; H -2.893 0.960 0.757; O 3.694 -3.128 -1.804; H 2.972 -3.289 -1.145; H 4.516 -3.361 -1.345"}], "run_times": ["a search by a learned potential (OrbMol-v2, with a cheap continuum), with single points by B3LYP-D4 in C-PCM water in PySCF, 6 runs (3 to 21 atoms): 18 to 284 s each on 8 vCPUs (AMD EPYC, Intel Xeon).", "relaxation of the likeliest forms by B3LYP-D4 in C-PCM water, in PySCF, 6 runs (18 atoms): 226 to 1,072 s each on 8 vCPUs (AMD EPYC).", "a search by a learned potential (OrbMol-v2, with a cheap continuum), with single points and forces by B3LYP-D4 in C-PCM water in PySCF, 3 runs (18 to 21 atoms): 105 to 278 s each on 8 vCPUs (AMD EPYC, Intel Xeon).", "relaxation of the likeliest forms by B3LYP-D4 in C-PCM water, in PySCF (3 atoms): 17 s on 4 vCPUs (AMD EPYC).", "vibrations by B3LYP-D4 in C-PCM water, in PySCF, 3 runs (2 to 12 atoms): 5 to 416 s each on 4 vCPUs (AMD EPYC, Intel Xeon).", "def2-TZVPD single points in PySCF, in four functionals in SMD water, and in ωB97M-V also in C-PCM and a vacuum, 14 runs (2 to 18 atoms): 5 to 696 s each on 4 vCPUs (AMD EPYC, Intel Xeon).", "vibrations by B3LYP-D4 in C-PCM water, in PySCF, 5 runs (15 to 18 atoms): 252 to 445 s each on 16 vCPUs (AMD EPYC).", "a search of outer waters by a learned potential (OrbMol-v2, with a cheap continuum), 7 runs (54 atoms): 534 to 961 s each on 32 vCPUs (AMD EPYC, Intel Xeon).", "relaxation with outer waters by B3LYP-D4 in C-PCM water, in PySCF, 7 runs (54 atoms): 916 to 2,423 s each on 16 vCPUs (AMD EPYC, Intel Xeon).", "def2-TZVPD single points in PySCF, in three functionals in SMD water, 7 runs (54 atoms): 1,231 to 1,934 s each on 16 vCPUs (AMD EPYC, Intel Xeon).", "vibrations with outer waters by B3LYP-D4 in C-PCM water, in PySCF, 13 runs (54 atoms): 1,581 to 2,771 s each on 32 vCPUs (AMD EPYC, Intel Xeon).", "relaxation by B3LYP-D4 in C-PCM water, in PySCF (2 atoms): 17 s on 4 vCPUs (AMD EPYC)."]}